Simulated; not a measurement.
{"formula": "In3AsSe6", "space_group": "P-1", "property": "point defect", "of": {"defect": "F on Se's site", "site": ["Se", "2i", 0.2572, 0.9506, 0.0939]}, "method": {"name": "r²SCAN+rVV10 supercell at one k-point, searched from several starting structures in PBEsol, corrected for its size, and set against HSE06's band edges", "program": "VASP 6.6.1, with our DFT code for the band edges and the permittivity, and pydefect 0.10.1 for the correction", "known_error": "Twenty donors' levels were 0.15 eV from measured ones on average, but the seven deeper than 0.1 eV were 0.4 off and the worst 1.4; formation energies were 0.5 eV off for Schottky and Frenkel pairs, nearly all in halides, and a like calculation of neutral oxygen vacancies was 0.8 eV off."}, "notes": ["Only the nearest neighbours are listed, so longer bonds may be left out."], "caution": "Some of these results are doubtful; see the notes after them.", "values": {"host_band_gap_eV": 1.41, "stable_charges": [1, -1], "transition_levels": [{"charges": "+1/-1", "above_valence_band_eV": 0.98, "below_conduction_band_eV": 0.43}], "formation_energy_with_fermi_level_at_valence_band_top_eV": {"+1": -0.02, "0": 1.38, "-1": 1.94}, "formation_energy_with_fermi_level_in_mid_gap_eV": 0.69, "growth_for_these_energies": {"favours_the_defect": "most", "chemical_potentials_from_elements_at_0_K_eV": {"F": -3.33, "Se": -0.23}, "in_equilibrium_with": ["the phases into which the crystal would decompose, in its place", "elemental As", "solid As₂Se₃ from the Materials Project", "solid In₂Se₃ (structure by analogy)", "solid InF₃ from the Materials Project"]}, "capture_of_a_carrier": {"charge_before": 0, "captures": "electron", "zero_phonon_line_eV": 0.85, "relaxation_energy_eV": 0.58, "mean_phonon_energy_meV": 17, "huang_rhys_factor": 35.3, "classical_barrier_to_nonradiative_capture_eV": 0.03, "emission_peak_if_radiative_eV": null, "emission_width_at_300_K_eV": null}}, "structure": {"cell": {"a": 4.043, "b": 11.41, "c": 12.851, "alpha": 108.5, "beta": 92.4, "gamma": 102.27}, "sites": [["In", "2i", 0.0411, 0.1721, 0.1185], ["In", "2i", 0.2369, 0.6769, 0.2775], ["In", "2i", 0.347, 0.6409, 0.6429], ["As", "2i", 0.1261, 0.0899, 0.7663], ["Se", "2i", 0.0459, 0.192, 0.3383], ["Se", "2i", 0.2651, 0.5461, 0.4054], ["Se", "2i", 0.2572, 0.9506, 0.0939], ["Se", "2i", 0.2898, 0.3358, 0.8579], ["Se", "2i", 0.2704, 0.9144, 0.3806], ["Se", "2i", 0.3694, 0.6657, 0.8599]], "relaxed_in": "r²SCAN+rVV10", "starting_structure": "a calculated one from the Alexandria database"}, "ground_state": {"method": "r²SCAN+rVV10", "program": "our DFT code", "energy_above_hull_meV_per_atom": 35, "magnetic_order": "none"}, "notes_on_the_results": {"notes": ["Charges from +1 to −1 were calculated, in a supercell of 60 atoms whose images lie 12.1 Å apart. There, at one mean-value k-point, away from Γ, VASP relaxed 13 defect structures with PBEsol, and then, with r²SCAN+rVV10, the best at each charge that the defect held. A relaxation stops, often at its first step in the second functional, once it is predicted to gain under 4 meV more in the first or 8 meV in the second, and that gain is counted. One that runs out of steps may have up to 50 meV left. The size correction (after Kumagai and Oba) uses a static permittivity of 13.2 to 18.9 by axis. Of three sites it is on the one that is lowest at a charge of +1, by 0.01 and 0.29 eV in PBEsol. Its other charges were started only there, and on another site its levels may differ. Of the six sites that Se has, only three were calculated.", "Aligned by the mean electrostatic potential, HSE06's valence-band top lies 0.20 eV below r²SCAN+rVV10's, and its conduction-band bottom 0.18 eV above r²SCAN+rVV10's, whose gap is 1.04 eV with the supercell's settings. Unless it is said below, a deep level stays put while those edges move, so its depth changes by that edge's shift.", "The level (+1/−1) takes more than one electron at once (negative U), and there the charge 0 lies 0.41 eV higher.", "At a charge of +1, it has 2 In at 2.26 to 2.29 Å, where Se had 1 As at 2.51 Å and 2 In at 2.73 to 2.78 Å (of which 1 As is now 2.78 Å away), and lies 0.7 Å off the site. At a charge of −1, it has 2 In at 2.16 to 2.25 Å, where Se had 1 As at 2.51 Å and 2 In at 2.73 to 2.78 Å (of which 1 As is now 3.48 Å away), and lies 0.7 Å off the site, and one As atom has moved 1.0 Å off its site.", "These energies put the crystal 35 meV per atom above its competing phases of other formulas, so it is taken as level with them, which narrows the chemical potentials' range or fixes them.", "At a charge of 0 the defect can capture an electron from the conduction-band bottom, which frees 0.85 eV. The atoms then move, by 8.6 amu^½ Å in mass-weighted distance, and give 0.58 eV to phonons, so the emission peaks at 0.26 eV. Of that relaxation, 0.09 eV is the correction for the cell's size, mostly for the ions' polarisation beyond it. The motion and its forces are only those within the cell. By the forces that set off that motion, the phonons' mean energy is 17 meV, and so the Huang–Rhys factor is 35. That makes the band 0.23 eV wide at half its height in the cold, and 0.42 eV at 300 K. The two states' parabolas cross 0.03 eV up, which is the classical barrier to capture without light. Any error in HSE06's gap passes into these energies. This capture is at the level (0/−1), 0.56 eV above the valence-band top and 0.85 eV below the conduction-band bottom. That isn't among the levels above, since the state at a charge of 0 misses being stable by 0.41 eV where it comes nearest. In that state, with one unpaired electron and 57% of the atoms' spin on one As, one In and one Se, it has 2 In at 2.18 to 2.22 Å, where Se had 1 As at 2.51 Å and 2 In at 2.73 to 2.78 Å (of which 1 As is now 3.28 Å away), and lies 0.7 Å off the site, and one Se atom has moved 0.9 Å away from the defect's site. Stiff modes rule the phonons' mean energy, so the Huang–Rhys factor is a lower bound. By these energies so much of what the capture frees goes to phonons that it would hardly give light, so its peak and width are only for information. In our tests in GaN, this method's emission peaks were 0.15 to 0.9 eV too low.", "F₂ is taken as no richer than at 1000 K and 1 bar, and all else is at 0 K. With the Fermi level less than 0.02 eV above the valence-band top its energy is below zero, so it would form until it had pushed the Fermi level back.", "The remaining notes are on the crystal's structure and ground state.", "The crystal's relaxation moved far from the starting structure.", "The crystal's strongest bonds, judged by their lengths, formed layers before its relaxation, and now form a three-dimensional network.", "At its size, the gap in r²SCAN+rVV10 is typically 20 to 40% too narrow, by our tests, and can be under half the real one."]}, "run_times": {"this_property": ["Our DFT code, r²SCAN single point, 2 runs (20 atoms): 23 s (20 k-points) and 40 s (90 k-points) on 4 vCPUs.", "Our DFT code, r²SCAN single point with band energies, 3 runs (20 atoms, 20 k-points): from 16 s (bands at 30 k-points) to 25 s (bands at 75 k-points) on 16 vCPUs, summing to 66 s.", "Our DFT code, r²SCAN single point with band energies, 2 runs (20 atoms): 33 s (48 k-points, bands at 4 k-points) and 1.9 min (20 k-points, bands at 61 k-points) on 4 vCPUs.", "Our DFT code, HSE06 single point with band energies (20 atoms, 24 k-points, bands at 6 k-points): 3.7 min on 32 vCPUs (AMD EPYC).", "Our DFT code, r²SCAN DFPT Γ-point phonons, permittivity and Born charges with their ground state (20 atoms, 32 k-points, further k-points of its own for the field's response): 5.3 min on 16 vCPUs (Intel Xeon).", "pydefect, finite-size charge corrections, 14 runs: 2 to 3 s each on 4 vCPUs (AMD EPYC), summing to 35 s.", "Its runs, timed or not, include those on the perfect crystal, and any on an element, but not those behind its hull of competing phases."]}}